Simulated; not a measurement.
{"formula": "Hf2FeAl3", "space_group": "R-3m", "property": "plasma frequency and Fermi velocity", "method": {"name": "r²SCAN", "program": "The DFT code and BoltzTraP2 26.3.1", "known_error": "In our tests on 28 metals, its plasma frequencies missed the measured ones by 13% in the median and were mostly too high, most of all in the magnets Fe and FeSn, at 1.7 and 2.6 times the measured."}, "notes": ["BoltzTraP2 interpolated the bands from 231 irreducible k-points. The sums over the Fermi surface are at 300 K, without spin–orbit coupling. The plasma frequency is Drude's, unscreened. All electrons are taken to have one mean free path λ, which isn't calculated. Correlations that make electrons heavier are left out.", "These are the figures of the magnetic order that is given, and can change much with that order.", "The remaining notes are on the crystal's structure and ground state.", "r²SCAN puts the magnetic metals Cr, Fe and Co too low in energy beside many of their compounds, so one that has been made can seem unstable, most of all where that element is among its competing phases.", "r²SCAN can give a metal moments that are too large, or that the real one lacks, and can choose the wrong order."], "values": {"plasma_frequency_eV": 3.9, "rms_fermi_velocity_1e5_m_per_s": 3.83, "resistivity_times_mean_free_path_1e-16_ohm_m2": 13.2, "lowest_plasma_frequency_eV": 3.5, "highest_plasma_frequency_eV": 4.58, "resistivity_times_mean_free_path_along_best_axis_1e-16_ohm_m2": 9.56, "resistivity_times_mean_free_path_along_worst_axis_1e-16_ohm_m2": 16.4, "spin_polarisation_of_current_percent": 4}, "structure": {"cell": {"a": 5.215, "c": 12.574}, "sites": [["Hf", "6c", 0, 0, 0.373], ["Fe", "3a", 0, 0, 0], ["Al", "9d", 0.5, 0, 0.5]], "relaxed_in": "r²SCAN", "starting_structure": "a calculated one, made by putting other elements into a structure from the Materials Project or the Crystallography Open Database and relaxing it with the learned potential PET-OMat"}, "ground_state": {"method": "r²SCAN", "program": "dft", "energy_above_hull_meV_per_atom": 7, "magnetic_order": "ferromagnetic"}, "notes_on_the_results": {"notes": ["The plasma frequency is 3.50 eV in the ab plane and 4.58 along c, with a root mean square of 3.90.", "The resistivity times λ is 16.4 × 10⁻¹⁶ Ω m² in the ab plane and 9.56 along c, with a harmonic mean of 13.2.", "The mean plasma frequency is 2.81 eV for the majority spin and 2.69 eV for the minority spin, which add in squares. In these sums the two spins have 0.35 and 0.30 states per eV and atom, with root-mean-square velocities of 3.78 and 3.89 × 10⁵ m/s. With one relaxation time, the current's spin polarisation is 4%, in favour of the majority spin.", "The remaining notes are on the crystal's structure and ground state.", "The crystal lies 7 meV per atom above another structure of this formula, one from Alexandria in space group P6_3/mmc."]}, "run_times": {"this_property": ["r²SCAN single point with band energies, 3 runs (6 atoms, 1,024 k-points, spin-polarised): from 10 s (bands at 85 k-points) to 21 s (bands at 231 k-points) on 16 vCPUs (AMD EPYC), summing to 45 s.", "BoltzTraP2, band interpolation and Boltzmann transport, 2 runs (6 atoms, 7 bands): 7 s (85 irreducible k-points) and 10 s (231 irreducible k-points) on 4 vCPUs (AMD EPYC).", "Together these used 13 vCPU-minutes."]}}